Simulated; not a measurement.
{"formula": "V0.625Ti0.375O2", "space_group": "Pmma", "property": "random alloy", "of": {"alloy": "V1-xTixO2", "x": 0.375}, "method": {"name": "r²SCAN+U (U = 1.4 eV on Ti and 1 eV on V) on a special quasirandom cell of 48 atoms, at 0 K and without the entropy of mixing; the gap is HSE06's without spin–orbit coupling, from that cell's highest filled level to its lowest empty one", "program": "The DFT code, and icet 4.0 for the arrangement", "known_error": "In our tests on seven magnetic oxides of Ti or V, HSE06's gap was 0.9 to 2.2 eV wider than the measured one."}, "notes": ["The gap is that of one small arrangement, whose outermost levels may lie on a few atoms, so it can differ in a larger cell.", "HSE06 can hold up the moments of an open d shell, and open a false gap in a compound that is really a metal, or make a real gap far too wide.", "r²SCAN+U can choose the wrong magnetic order for an end member, or give one to a crystal that really has none.", "In so small a cell the nearest of the shared sites are filled in an ordered way, and not at random.", "The distances are means over each shared site's 6 nearest atoms in the structure that is given, and leave out any bond that the cell has formed since.", "Ti is spread evenly over 2 kinds of site, though real atoms may prefer one.", "The formation energy is relative to Ti's fitted energy, V's fitted energy and O₂'s fitted energy.", "The TiO₂ on the hull lies 8 meV per atom below its usual form, which is in space group P4_2/mnm (COD 9001681)."], "caution": "Some of these results are doubtful; see the notes after them.", "values": {"band_gap_eV": 2.1, "mixing_energy_meV_per_atom": 10.2, "interaction_parameter_eV_per_shared_site": 0.131, "formation_energy_eV_per_atom": -2.76, "net_spin_moment_μB_per_atom": 0.21, "mean_sizes_of_spin_moments_in_atomic_spheres_μB": {"V": 0.81}, "density_g_per_cm3": 4.49, "volume_Å3_per_atom": 10.09, "volume_above_vegards_law_percent": 0.1, "mean_lengths_of_the_given_structures_bonds_Å": {"V–O": 1.94, "Ti–O": 1.96}}, "structure": {"cell": {"a": 6.379, "b": 2.972, "c": 6.384}, "sites": [[{"V": 0.625, "Ti": 0.375}, "2e", 0.25, 0, 0.2369], [{"V": 0.625, "Ti": 0.375}, "2f", 0.25, 0.5, 0.7387], ["O", "2e", 0.25, 0, 0.5476], ["O", "2e", 0.25, 0, 0.9477], ["O", "4j", 0.0498, 0.5, 0.2488]], "relaxed_in": "r²SCAN+U", "starting_structure": "one between the relaxed VO2 and TiO2, both begun in the structure of VO2, which is a calculated one from the Materials Project"}, "ground_state": {"method": "r²SCAN+U", "program": "dft", "energy_above_hull_meV_per_atom": 15}, "notes_on_the_results": {"notes": ["The cell didn't keep the structure that is given, since the atoms of one kind of site moved 0.15 Å together, so its values are those of a distorted form.", "By a learned potential, TiO2 would distort in this structure and gain 1 meV per atom. Its energy and volume leave that out, while the alloy's cell was free to distort, so the mixing energy may be too low, and the departure from Vegard's law may be the distortion's.", "Among measured and predicted phases the hull is of VO2 (Pbca) and TiO2 (I4_1/amd), and lies 5 meV per atom below the end members in this structure, from which the mixing energy is taken.", "The cell's spins were started in the ferromagnetic order that was found for VO2, with its ions' orbitals filled as in the end members. No other start was tried, so a lower state may exist, and a real alloy's spins may be disordered. The mixing energy is taken from each end member's own lowest state, which for TiO2 has no moments.", "A U can give moments to a compound with one d electron that really has none, as it does the metal SrVO₃, and VO₂, whose ions really pair. An end member here has similarly small moments, so the alloy's values may share that doubt.", "The structure is the supercell's average, in VO2's symmetry, and the atoms lie up to 0.15 Å from its sites. A learned potential took the relaxation's first steps, and DFT finished it."]}, "run_times": {"this_property": ["r²SCAN+U single point, 29 runs: from 2 s (6 atoms, 300 k-points, light settings) to 67 s (24 atoms, 100 k-points, spin-polarised, light settings) on 4 vCPUs, summing to 11 min.", "r²SCAN+U single point, 8 runs (spin-polarised): from 7 s (24 atoms, 80 k-points, light settings) to 4.4 min (48 atoms, 84 k-points) on 16 vCPUs (AMD EPYC), summing to 6.3 min.", "r²SCAN+U search for the lowest filling of the orbitals, 2 runs (spin-polarised, light settings): 24 s (24 atoms, 18 k-points) and 33 s (6 atoms, 54 k-points) on 4 vCPUs (AMD EPYC).", "r²SCAN+U relaxation, 4 runs: from 16 s (6 atoms, 648 k-points, 6 steps) to 89 s (24 atoms, 30 k-points, 6 steps) on 4 vCPUs (AMD EPYC), summing to 2.5 min.", "r²SCAN+U relaxation, 6 runs: from 13 s (24 atoms, 36 k-points, 5 steps) to 8.1 min (48 atoms, 50 k-points, spin-polarised, 4 steps) on 16 vCPUs (AMD EPYC), summing to 14 min.", "r²SCAN+U single point with band energies, 4 runs (spin-polarised): from 15 s (12 atoms, 330 k-points, bands at 197 k-points) to 23 min (48 atoms, 84 k-points, bands at 176 k-points) on 16 vCPUs, summing to 33 min.", "r²SCAN+U single point with band energies, 3 runs: from 6 s (6 atoms, 576 k-points, bands at 13 k-points) to 56 s (12 atoms, 330 k-points, bands at 7 k-points, spin-polarised) on 4 vCPUs (AMD EPYC), summing to 71 s.", "The learned potential PET-MAD, first guess at the structure, which DFT may not use (24 atoms): 10 s on 4 vCPUs (Intel Xeon).", "The learned potential PET-OMat, relaxations of the shaken end members, with the choice of their supercell (48 atoms): 24 s on 4 vCPUs (Intel Xeon).", "icet and the learned potential PET-OMat, search for a special quasirandom structure, and its relaxation to start DFT from (48 atoms): 21 s on 4 vCPUs (Intel Xeon).", "r²SCAN+U relaxation, unconverged, 2 runs (48 atoms, 50 k-points, spin-polarised, 6 steps): 12 to 14 min each on 16 vCPUs (AMD EPYC).", "HSE06 single point with band energies (48 atoms, 16 k-points, bands at 5 k-points, spin-polarised): 15 min on 32 vCPUs (AMD EPYC).", "Together these used 30 vCPU-hours.", "Its runs, timed or not, include those on its pure end members."]}}